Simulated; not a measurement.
{"formula": "Ti5GeSb2", "space_group": "I4/mcm", "property": "electric field gradients and quadrupole couplings", "method": {"name": "r²SCAN", "program": "dft", "known_error": "In our tests on 74 crystals, 83 quadrupole couplings of various elements lay typically 10% from the measured ones, and within 25% four times in five, though small ones can be far off."}, "notes": ["The gradients are for atoms at rest. Vzz is the tensor's principal value of largest size. A coupling is the size of eQVzz/h, for the isotope's tabulated quadrupole moment Q (Stone, IAEA, INDC(NDS)-0833, 2021). A site's number counts its element's sites in the structure's order.", "Spin–orbit coupling is left out, which can move the gradients at and beside Sb. In our tests it moved some heavy elements' by next to nothing, and Bi's in Bi₂Se₃ by over half."], "caution": "Some of these results are doubtful; see the notes after them.", "values": {"sites": {"Ti1": {"Vzz_1e21_V_per_m2": -2.1, "asymmetry": 0.0, "isotope": "49Ti", "quadrupole_coupling_size_MHz": 12.6, "highest_NQR_line_MHz": 2.69}, "Ti2": {"Vzz_1e21_V_per_m2": 0.84, "asymmetry": 0.8, "isotope": "49Ti", "quadrupole_coupling_size_MHz": 5.04, "highest_NQR_line_MHz": 1.01}, "Ge": {"Vzz_1e21_V_per_m2": 10.5, "asymmetry": 0.0, "isotope": "73Ge", "quadrupole_coupling_size_MHz": 49.6, "highest_NQR_line_MHz": 8.26}, "Sb": {"Vzz_1e21_V_per_m2": 13.2, "asymmetry": 0.71, "Vzz_axis": "along c", "isotope": "121Sb", "quadrupole_coupling_size_MHz": 174, "highest_NQR_line_MHz": 48.2}}}, "structure": {"cell": {"a": 10.413, "c": 5.177}, "sites": [["Ti", "4b", 0, 0.5, 0.25], ["Ti", "16k", 0.0736, 0.214, 0], ["Ge", "4a", 0, 0, 0.25], ["Sb", "8h", 0.1639, 0.6639, 0]], "relaxed_in": "r²SCAN", "starting_structure": "a calculated one from the Materials Cloud three-dimensional crystals database, as copied in the data set Massive Atomic Diversity"}, "ground_state": {"method": "r²SCAN", "program": "dft", "energy_above_hull_meV_per_atom": 0, "magnetic_order": "none"}, "notes_on_the_results": {"notes": ["By Löwdin's projections, Sb's p orbital along the axis of Vzz holds 1.25 electrons, and the two across it 1.31 each on average. These counts move charge from anions to cations, so they compare only between sites with like neighbours, and to about 0.03 electron. In our tests an imbalance of under 0.2 electron followed the gradient poorly.", "At Ti1, Ti2 and Ge, a coarser mesh of k-points may change the gradient by up to a quarter, or by 0.04 × 10²¹ V/m² where it is small.", "Where the asymmetry is near 1, Vzz's sign and axis say little."]}, "run_times": {"this_property": ["r²SCAN single point with electric field gradients (16 atoms, 648 k-points): 11 s on 16 vCPUs (AMD EPYC).", "r²SCAN single point with electric field gradients (16 atoms, 320 k-points): 23 s on 4 vCPUs (AMD EPYC).", "r²SCAN single point (16 atoms, 320 k-points): 26 s on 4 vCPUs (AMD EPYC).", "Together these used 6.2 vCPU-minutes."]}}